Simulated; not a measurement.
{"formula": "NiRuCuGe", "space_group": "F-43m", "property": "relaxed structure and formation energy", "method": {"name": "r²SCAN", "program": "dft", "known_error": "On alloys and other crystals with few anions or none in our tests, it missed measured formation enthalpies by 0.05 eV per atom and volumes by 1.5% on average. Its competing phases and elements may have used any of our builds. Put on one zero, their energies agreed within 0.13 meV per atom in nine of ten, but about one magnetic run in fifty ended in another state."}, "notes": ["A learned potential took the relaxation's first steps, and DFT finished it. No distortion of lower symmetry was looked for, except any that an order of spins or orbitals brings, so the crystal may be unstable against one.", "The hull is built from a list of measured and predicted phases of these elements, in the same method. Most of those were relaxed by a learned potential and then loosely by DFT, which in a few left the potential's cell as it was.", "In our tests the cohesive energies of 22 transition metals missed by 0.4 eV per atom on average, and a compound carries its elements' errors in proportion.", "The states at the Fermi level are averaged over about 0.1 eV.", "Our list of phases has no other structure of this formula, so none was compared."], "structure": {"cell": {"a": 5.811}, "sites": [["Ni", "4a", 0, 0, 0], ["Ru", "4b", 0.5, 0.5, 0.5], ["Cu", "4c", 0.25, 0.25, 0.25], ["Ge", "4d", 0.75, 0.75, 0.75]], "relaxed_in": "r²SCAN", "before_relaxation": {"source": "a calculated one from the Alexandria database", "space_group": "F-43m", "cell": {"a": 5.878}, "sites": [["Ni", "4a", 0, 0, 0], ["Ru", "4b", 0.5, 0.5, 0.5], ["Cu", "4c", 0.25, 0.25, 0.25], ["Ge", "4d", 0.75, 0.75, 0.75]]}}, "values": {"formation_energy_eV_per_atom": -0.096, "energy_above_hull_meV_per_atom": 76, "cohesive_energy_eV_per_atom": 4.78, "band_gap_eV": 0.0, "states_at_fermi_level_per_eV_per_atom": 0.47, "unenhanced_sommerfeld_coefficient_mJ_per_K2_per_mol_of_atoms": 1.1, "density_g_per_cm3": 10.02, "volume_Å3_per_atom": 12.26, "magnetic_order": "none", "dimensions_of_bonding": 3, "is_polar": false, "nearest_neighbours_Å": {"Ni–Cu": 2.52, "Ni–Ge": 2.52, "Ru–Cu": 2.52}, "neighbours": {"Ni": "4 Cu at 2.52 Å, 4 Ge at 2.52 Å and 6 Ru at 2.91 Å", "Ru": "4 Cu at 2.52 Å, 4 Ge at 2.52 Å and 6 Ni at 2.91 Å", "Cu": "4 Ru at 2.52 Å, 4 Ni at 2.52 Å and 6 Ge at 2.91 Å", "Ge": "4 Ni at 2.52 Å, 4 Ru at 2.52 Å and 6 Cu at 2.91 Å"}, "lowest_mixture_of_other_formulas": [{"formula": "Ni3Ge", "space_group": "Pm-3m", "share_of_atoms": 0.333, "formation_energy_eV_per_atom": -0.244, "structure_is_from": "the Materials Project"}, {"formula": "Ru2Ge3", "space_group": "Pbcn", "share_of_atoms": 0.278, "formation_energy_eV_per_atom": -0.326, "structure_is_from": "the Materials Project"}, {"formula": "Cu", "share_of_atoms": 0.25}, {"formula": "Ru", "share_of_atoms": 0.139}], "energy_above_that_mixture_meV_per_atom": 76}, "notes_on_the_results": {"notes": ["The formation energy is relative to ferromagnetic fcc Ni, hcp Ru, fcc Cu and diamond Ge.", "No lower state came from starting with parallel or opposed spins."]}, "run_times": {"relaxation_and_ground_state": ["The learned potential PET-OMat, first guess at the structure, which DFT may not use (4 atoms): 7 s on 4 vCPUs (AMD EPYC).", "r²SCAN single point, 8 runs: from 5 s (4 atoms, 9×9×9 k-mesh, spin-polarised, light settings) to 34 s (8 atoms, 432 k-points, spin-polarised, light settings) on 4 vCPUs, summing to 1.8 min.", "r²SCAN relaxation, 2 runs (4 atoms): 6 s (9×9×9 k-mesh, 5 steps) and 18 s (16×16×16 k-mesh, 2 steps) on 4 vCPUs.", "r²SCAN single point with band energies (4 atoms, 1,024 k-points, bands at 145 k-points): 7 s on 4 vCPUs (Intel Xeon).", "Together these used 9.7 vCPU-minutes."]}}